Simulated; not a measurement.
{"formula": "Y6CoSb2", "space_group": "P-62m", "property": "a calculation that gave no result", "of": {"calculation": "magnetocrystalline anisotropy", "settings": {"functional": "r2SCAN", "self-consistent": false}}, "method": {"name": "magnetocrystalline anisotropy, for the crystal as relaxed in r²SCAN+rVV10", "program": "dft"}, "notes": ["The remaining notes are on the crystal's structure and ground state.", "r²SCAN puts the magnetic metals Cr, Fe and Co too low in energy beside many of their compounds, so one that has been made can seem unstable, most of all where that element is among its competing phases.", "r²SCAN+rVV10 can give a metal moments that are too large, or that the real one lacks, and can choose the wrong order."], "structure": {"cell": {"a": 8.227, "c": 4.12}, "sites": [["Y", "3f", 0.4017, 0, 0], ["Y", "3g", 0.7612, 0, 0.5], ["Co", "1a", 0, 0, 0], ["Sb", "2d", "1/3", "2/3", 0.5]], "relaxed_in": "r²SCAN+rVV10", "starting_structure": "a calculated one from the Open Quantum Materials Database"}, "ground_state": {"method": "r²SCAN+rVV10", "program": "dft", "energy_above_hull_meV_per_atom": 19, "magnetic_order": "ferromagnetic"}, "notes_on_the_results": {"notes": ["The anisotropy is not settled, since the spins' response to spin–orbit coupling could not be solved."]}, "run_times": {"this_calculation": ["r²SCAN single point with force-theorem magnetic anisotropy, stopped by an error (9 atoms, 225 k-points, spin-polarised): 50 s on 16 vCPUs (AMD EPYC)."]}}